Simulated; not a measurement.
{"formula": "Ca3GeN3", "space_group": "R-3", "property": "lattice thermal conductivity", "of": {"temperature_K": 300}, "method": {"name": "the phonons' Boltzmann equation with three-phonon, four-phonon and isotope scattering, and wave-like tunnelling between branches, on forces from r²SCAN", "program": "The DFT code, phono3py 4.13 and FourPhonon 1.3, with our own scripts for the force constants", "known_error": "In our test of r²SCAN near 300 K on 44 crystals that are bonded in three dimensions, it lay typically 13% above single crystals' measured values and 50% above polycrystals', and one in ten was off by a factor of 2."}, "notes": ["The crystal is taken as perfectly ordered, and any mixing of its elements on one kind of site, as in a solid solution, would usually lower the conductivity, and greatly if their masses differ widely.", "The conductivity is a mean over directions, for the perfect lattice as it is at 0 K, whether or not that survives to this temperature.", "The force constants were fitted to the forces in 100 randomly displaced supercells, with Born charges found by perturbation theory with r²SCAN.", "The strongest bonds set the cubic forces' share, which says little of a loosely held atom.", "The carriers' medians are weighted by the heat that each mode carries, and that of the free path needn't be the product of the other two. These medians follow whichever modes still carry the heat, so more scattering can raise them.", "Branches are counted from the lowest at each wavevector.", "The phonons' mesh has 375 wavevectors, and a listed mode's share of the heat is that of all its equivalent wavevectors together. The modes nearest Γ also stand for the longer waves that the mesh misses, so their shares, and those of the lowest frequencies, depend on the mesh.", "Tunnelling between branches is in the conductivity, and is left out of the shares of the heat and of the medians.", "The grains' walls are taken to scatter every phonon. The values by axis within one grain have the bulk crystal's tunnelling.", "Wavevectors q are in the reciprocal axes of the conventional cell."], "values": {"conductivity_W_per_m_K": 6.9, "conductivity_by_axis_W_per_m_K": {"a": 7.1, "b": 7.1, "c": 6.4}, "isotopically_pure_conductivity_W_per_m_K": 7.0, "conductivity_in_100_nm_grains_W_per_m_K": 4.4, "conductivity_by_axis_within_one_100_nm_grain_W_per_m_K": {"a": 4.5, "b": 4.5, "c": 4.2}, "frequency_below_which_heat_is_carried_in_100_nm_grains_cm-1": {"50%": 89, "90%": 212}, "percent_of_heat_by_the_lowest_three_branches_in_100_nm_grains": 74, "lattice_thermal_diffusivity_mm2_per_s": 3.3, "isochoric_heat_capacity_MJ_per_m3_K": 2.09, "heat_carriers": {"median_free_path_nm": 50, "median_speed_km_per_s": 3.7, "median_lifetime_ps": 12, "percent_of_heat_capacity_that_carries_half_the_heat": 0.74}, "frequency_below_which_heat_is_carried_cm-1": {"50%": 71, "90%": 183}, "percent_of_heat_by_frequency_cm-1": {"0 to 50": 29, "50 to 75": 29, "75 to 100": 15, "100 to 125": 10, "125 to 150": 3, "150 to 175": 2, "175 to 200": 3, "200 to 225": 2, "225 to 250": 1, "over 250": 4}, "percent_of_heat_by_branch": {"1": 25, "2": 33, "3": 25, "4": 2, "5": 1, "6": 1, "7 to 42": 13}, "modes_that_carry_the_most_heat": [{"branch": 2, "at": "q = (1/5, 0, 0)", "equivalent_wavevectors": 6, "frequency_cm-1": 36, "speed_km_per_s": 4.3, "lifetime_ps": 57, "percent_of_heat": 8.7}, {"branch": 3, "at": "q = (1/5, 0, 0)", "equivalent_wavevectors": 6, "frequency_cm-1": 57, "speed_km_per_s": 6.6, "lifetime_ps": 18, "percent_of_heat": 6.6}, {"branch": 1, "at": "q = (0, 1/5, 1/5)", "equivalent_wavevectors": 6, "frequency_cm-1": 42, "speed_km_per_s": 3.6, "lifetime_ps": 46, "percent_of_heat": 4.2}, {"branch": 3, "at": "q = (1/5, 0, 1/5)", "equivalent_wavevectors": 6, "frequency_cm-1": 71, "speed_km_per_s": 6.2, "lifetime_ps": 14, "percent_of_heat": 3.7}, {"branch": 1, "at": "q = (1/5, 0, 1/5)", "equivalent_wavevectors": 6, "frequency_cm-1": 42, "speed_km_per_s": 3.6, "lifetime_ps": 36, "percent_of_heat": 3.3}, {"branch": 3, "at": "q = (0, 0, 1/5)", "equivalent_wavevectors": 2, "frequency_cm-1": 45, "speed_km_per_s": 6.1, "lifetime_ps": 32, "percent_of_heat": 3.1}, {"branch": 2, "at": "q = (0, 1/5, 1/5)", "equivalent_wavevectors": 6, "frequency_cm-1": 43, "speed_km_per_s": 3.8, "lifetime_ps": 28, "percent_of_heat": 2.8}, {"branch": 3, "at": "q = (0, 1/5, 1/5)", "equivalent_wavevectors": 6, "frequency_cm-1": 73, "speed_km_per_s": 6.1, "lifetime_ps": 9.1, "percent_of_heat": 2.3}], "heat_capacity_weighted_anharmonic_linewidth_percent_of_frequency": 1.6, "cubic_forces_at_classical_thermal_displacements_percent_of_harmonic": 16, "four_phonon_percent_of_heat_carrying_phonons_scattering": 4, "tunnelling_percent_of_conductivity": 5}, "structure": {"cell": {"a": 9.176, "c": 9.289}, "sites": [["Ca", "18f", 0.047, 0.2783, 0.1755], ["Ge", "6c", 0, 0, 0.3695], ["N", "18f", 0.0426, 0.2143, 0.6951]], "relaxed_in": "r²SCAN", "starting_structure": "a calculated one from the Open Quantum Materials Database"}, "ground_state": {"method": "r²SCAN", "program": "dft", "energy_above_hull_meV_per_atom": 0, "magnetic_order": "none"}, "notes_on_the_results": {"notes": ["The conductivity would be 4% higher without four-phonon scattering, and unchanged in the relaxation-time approximation.", "Our own correction for the longest sound waves, which phono3py's mesh samples poorly, gives 16% of the conductivity.", "Tunnelling isn't calculated again for the mean values without four-phonon scattering, with one isotope of each element and in grains, but is held at 0.36 W/(m K).", "By the fitted force constants, the lowest optical mode at Γ is 144 cm⁻¹, moving the atoms mostly perpendicular to c, with 90% of its kinetic energy on Ca; and the lowest mode of the waves that double the cell, at q = (1/2, 0, 1/2), is 81 cm⁻¹, with 43% of its kinetic energy on Ge, 40% on Ca and 17% on N.", "A separate calculation of its harmonic spectrum, by frozen waves, found no imaginary mode at its own wavevectors.", "The remaining notes are on the crystal's structure and ground state.", "At its size, the gap in r²SCAN is typically 20 to 40% too narrow, by our tests, and can be under half the real one."]}, "run_times": {"this_property": ["Drawing of randomly displaced supercells: 2 s on 4 vCPUs (AMD EPYC).", "r²SCAN single point, 94 runs: from 9 s (56 atoms, 2×2×2 k-mesh) to 36 s (70 atoms, 16 k-points) on 16 vCPUs, summing to 25 min.", "r²SCAN single point, 10 runs (42 atoms): from 22 s to 28 s (both of those: 2×2×2 k-mesh) on 4 vCPUs (AMD EPYC), summing to 4.2 min.", "r²SCAN DFPT permittivity and Born charges with their ground state (14 atoms, 5×5×5 k-mesh, further k-points of its own for the field's response): 34 s on 16 vCPUs (AMD EPYC).", "phono3py and FourPhonon, phonon Boltzmann transport with three-phonon scattering and randomly sampled four-phonon processes, after a fit of force constants to given forces (14 atoms, 375 three-phonon q-points): 3.8 min on 16 vCPUs (AMD EPYC).", "Together these used 8.0 vCPU-hours."]}}